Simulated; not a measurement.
{"series": "Loss of iBu from MMe(iBu) as a radical, in the gas", "what_changes": "the central atom, M", "about": "These values are gathered from the members' own records, and the series may have further members that aren't given here. A pair of members is compared in the methods that have both. The methods disagree on it if two put it in opposite orders, each by more than any stated margin, and it's otherwise too close to tell if one is within that margin. Signs are counted likewise. A percentage is null where the mean size is within the margin. Agreement between methods doesn't show that they're right.", "quantities": [{"quantity": "the reaction's enthalpy at 298 K, in kJ/mol", "methods_and_checks": ["Single points, in Gaussian bases, on PBE0-D3(BJ) structures, with shared vibrational and spin–orbit terms. CCSD(T) is in a triple-zeta basis, with MP2's correction to quadruple zeta. A member may never have been made. The check that follows covers only the members that are marked as within it. On 36 measured main-group bond enthalpies (nearly all to H, halogens or alkyls, and none of them to Ga or In), ωB97M-V is off by a mean of 10 kJ/mol (3.1%), and passes the marks that were set beforehand."], "members": [{"member": "ZnMe(iBu)", "note": "Bonds like this one missed the check: ωB97M-V puts the first bonds of ZnEt2, CdMe2 and HgMe2 15 to 26% over their measured values, and CCSD(T) is high too.", "ωB97M-V": 291.9, "PBE0-D3(BJ)": 277.2, "r²SCAN-D4": 269.1, "ωB97M(2)": 300.1, "CCSD(T)": 309.0}, {"member": "SeMe(iBu)", "note": "It's within the check.", "ωB97M-V": 255.4, "PBE0-D3(BJ)": 254.0, "r²SCAN-D4": 238.5, "ωB97M(2)": 266.7, "CCSD(T)": 262.4}, {"member": "TeMe(iBu)", "note": "It's within the check. TeMe has a degenerate ground state, whose spin–orbit lowering (about 22 kJ/mol to first order) is treated only roughly, and may be missed in part or wholly. Every method shares that error.", "ωB97M-V": 212.2, "PBE0-D3(BJ)": 212.0, "r²SCAN-D4": 194.7, "ωB97M(2)": 223.0, "CCSD(T)": 220.2}], "agreement": {"margin": 4.0, "all methods": {"on_each_member's_sign": {"agree": 3, "disagree": 0}, "on_each_pair's_order": {"agree": 3, "disagree": 0}}, "PBE0-D3(BJ) against ωB97M-V": {"on_each_member's_sign": {"agree": 3, "disagree": 0}, "on_each_pair's_order": {"agree": 3, "disagree": 0}, "mean_difference": -5.43, "mean_absolute_difference_as_percent_of_the_mean_size": 2.1, "mean_absolute_difference_in_changes_between_members_as_percent_of_their_mean_size": 18.2}, "r²SCAN-D4 against ωB97M-V": {"on_each_member's_sign": {"agree": 3, "disagree": 0}, "on_each_pair's_order": {"agree": 3, "disagree": 0}, "mean_difference": -19.1, "mean_absolute_difference_as_percent_of_the_mean_size": 7.5, "mean_absolute_difference_in_changes_between_members_as_percent_of_their_mean_size": 7.4}, "ωB97M(2) against ωB97M-V": {"on_each_member's_sign": {"agree": 3, "disagree": 0}, "on_each_pair's_order": {"agree": 3, "disagree": 0}, "mean_difference": 10.1, "mean_absolute_difference_as_percent_of_the_mean_size": 4.0, "mean_absolute_difference_in_changes_between_members_as_percent_of_their_mean_size": 3.9}, "CCSD(T) against ωB97M-V": {"on_each_member's_sign": {"agree": 3, "disagree": 0}, "on_each_pair's_order": {"agree": 3, "disagree": 0}, "mean_difference": 10.7, "mean_absolute_difference_as_percent_of_the_mean_size": 4.2, "mean_absolute_difference_in_changes_between_members_as_percent_of_their_mean_size": 12.7}}}, {"quantity": "the length of the bond that breaks, in Å", "methods_and_checks": ["Relaxed in PBE0-D3(BJ), in the DFT code. On 33 measured gas-phase bond lengths, PBE0-D3(BJ) is off by a mean of 0.009 Å (0.5%), and passes the marks that were set beforehand."], "members": [{"member": "ZnMe(iBu)", "PBE0-D3(BJ)": 1.944}, {"member": "SeMe(iBu)", "PBE0-D3(BJ)": 1.95}, {"member": "TeMe(iBu)", "PBE0-D3(BJ)": 2.156}]}]}